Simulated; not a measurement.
{"material": "amorphous SiO₂/largely crystalline HfO₂ with an oxide layer of 75% Te and 25% Ga", "family": "dipole layers between amorphous silica and largely crystalline hafnia", "design": {"dopant": "Ga", "codopant": "Te", "share": 75}, "added_cations_1e14_per_cm2": {"Ga": 1.81, "Te": 5.44}, "method": "Learned potentials made this structure. NEP89 quenched the two films, and PET-MAD relaxed them, and then, with every mass set to 25 u, melted the middle of the stack at 5000 K, held it at 3200 K for 4.5 ps, cooled it to 1400 K in 9 ps and then to 100 K, and relaxed it. r²SCAN at 500 eV (PAW, Γ point, dipole correction) then relaxed it for up to 12 steps, towards 0.12 eV/Å. Atoms tagged 0 stayed where the potentials put them, and those tagged 2 moved as one body. The undoped stacks' and crystalline oxides' values were calculated beforehand in the DFT code, with the same PAW files. A threshold shift is the vacuum step of a blank, which is the same stack with a layer of HfO₂, less this stack's.", "check_against_measurements": "This method missed its check: for six elements, differences between mean shifts were 0.32 V off, where 0.25 was allowed and predicting no change gives 0.44. That supports a large change's direction, and not its size. The other quantities are unchecked. No measured shift was compared for Ga. No measured shift was compared for Te.", "limits": "There is no silicon channel, gate metal or fixed charge, and the layer was put at the interface by hand. The potentials have no explicit long-range electrostatics. PET-MAD's energies favour large dipoles more than r²SCAN's do, so it probably exaggerates differences between layers. The slab's free faces can set its gap. The melt's height is fixed by an assumed volume for each oxide, which the added thickness mostly repeats.", "note": "This is one small glass. Its step scatters from glass to glass by 0.6 to 1.2 V, depending on the layer, so only the mean of many is a prediction. A state's shares are as the DFT code divides it among the atoms, and another division would give other shares.", "zero_of_the_shifts": "The blank only adds HfO₂ to HfO₂, which should shift nothing, yet its vacuum step lies 0.26 ± 0.05 V from that of the stack with no layer, for an unknown cause. So the zero of these shifts is unsure by about that much, and those from the blank were mostly more negative than the measured ones.", "threshold_shift_of_all_cells_V": {"mean": -0.64, "standard_error": 0.068, "cells": 127, "mean_from_the_stack_with_no_layer": -0.374}, "r2SCAN": {"vacuum_step_hafnia_less_silica_eV": -0.497, "slab_gap_eV": 3.073, "highest_filled_state_shares": {"O": 0.74, "Si": 0.0, "Hf": 0.04, "Ga": 0.0, "Te": 0.22}, "lowest_empty_state_shares": {"O": 0.44, "Si": 0.01, "Hf": 0.05, "Ga": 0.01, "Te": 0.5}, "threshold_shift_V": -1.111, "largest_force_left_eV_per_angstrom": 0.078, "dopants": {"Ga": {"effective_coordination_number": 4.36, "oxygen_bond_angstrom": 1.88, "share_of_its_oxygens_on_Si": 0.22, "share_of_its_oxygens_on_Hf": 0.67}, "Te": {"effective_coordination_number": 3.26, "oxygen_bond_angstrom": 1.909, "share_of_its_oxygens_on_Si": 0.26, "share_of_its_oxygens_on_Hf": 0.53}}, "Si_O_Si_bridges": 44, "oxygens_on_one_Si": 8, "O_O_bonds": 0}, "structure_from_the_learned_potentials": {"cell_angstrom": [10.5, 10.5, 30.0], "elements": "O O O Si O Si O Si O O O Si Si O Si O Si O O Si O O O Si Si O O O Si Si O Si O Si O Si O Si O Si O O Si O Si O O O O Si O O O O O O O O O O Si O Si O Si O O O O O Si O Hf Hf O Hf O O O O O O Hf O Hf Hf O Hf O Hf O O O O O Hf Hf Hf O O Hf O Hf O O O O Hf Hf O O O Hf O O O Hf O O Hf O O O Hf O O O O O O Hf O Hf O O O Hf O O Hf O O Hf O O O Ga O Te O O O O O O O O Te Te O Te O Ga O Te Te O", "tags": "11101001101000111110100100000011100101010110010010110101001111001000111022211212212212111122111211121212112121212212112221222121211121221212122111111111111111111111111", "positions_angstrom": [[2.368, 5.872, 10.063], [3.911, 2.057, 11.971], [4.326, 0.416, 9.942], [3.048, 6.274, 8.665], [6.008, 6.105, 10.235], [3.704, 4.766, 6.2], [3.866, 1.414, 7.71], [4.354, 0.558, 11.558], [0.873, 9.097, 12.59], [5.513, 8.206, 5.585], [6.747, 4.801, 12.508], [8.765, 9.824, 6.518], [5.03, 0.634, 8.527], [2.208, 0.648, 5.761], [2.248, 8.963, 11.757], [5.849, 0.135, 11.957], [5.66, 7.338, 9.242], [8.03, 9.513, 11.201], [8.512, 1.491, 10.056], [8.962, 6.721, 6.709], [6.261, 2.806, 14.111], [8.94, 5.704, 7.988], [10.147, 10.12, 5.673], [2.41, 5.914, 11.67], [7.987, 1.631, 8.504], [7.657, 6.452, 5.738], [0.04, 3.918, 9.146], [5.44, 9.821, 7.635], [5.764, 9.775, 6.028], [8.961, 4.293, 8.785], [3.35, 10.016, 12.281], [6.523, 9.18, 11.615], [1.104, 1.385, 9.364], [3.611, 1.467, 6.11], [2.461, 5.691, 5.597], [6.348, 4.475, 14.083], [8.666, 0.412, 7.707], [9.046, 0.174, 10.846], [1.766, 6.825, 7.843], [1.012, 10.256, 9.308], [6.324, 6.992, 7.782], [7.992, 4.395, 10.131], [3.84, 3.435, 11.117], [6.371, 1.542, 8.577], [6.106, 6.777, 6.177], [9.67, 0.607, 12.291], [8.414, 3.063, 7.855], [5.112, 5.533, 5.774], [2.03, 9.353, 10.195], [1.471, 6.856, 6.234], [5.956, 8.608, 10.19], [10.084, 9.885, 9.918], [4.819, 0.511, 5.433], [3.428, 4.708, 12.063], [8.879, 8.308, 7.114], [5.353, 3.664, 10.55], [3.632, 4.993, 7.82], [3.628, 3.132, 5.787], [2.781, 7.446, 12.033], [0.633, 2.883, 11.48], [10.202, 9.95, 13.317], [6.455, 8.259, 12.916], [1.202, 9.896, 6.18], [1.726, 8.403, 5.7], [6.549, 4.731, 10.875], [1.096, 9.805, 7.784], [4.09, 7.516, 8.863], [7.354, 10.024, 5.701], [7.011, 2.24, 19.01], [2.689, 3.285, 9.961], [1.106, 2.903, 9.91], [10.402, 6.494, 5.967], [4.207, 9.426, 24.133], [9.463, 9.421, 24.145], [5.353, 0.673, 24.567], [3.09, 9.389, 20.391], [4.643, 1.349, 15.922], [0.427, 2.421, 22.748], [1.838, 7.586, 20.857], [5.679, 5.925, 22.748], [5.349, 4.176, 24.562], [9.928, 5.86, 18.624], [4.203, 5.923, 24.132], [8.209, 2.421, 22.562], [3.217, 2.366, 20.448], [1.544, 0.673, 23.03], [1.804, 4.125, 20.949], [3.413, 2.54, 17.069], [7.545, 4.793, 18.305], [0.713, 7.456, 19.102], [0.43, 9.423, 22.75], [8.204, 5.925, 22.561], [1.811, 0.79, 20.856], [7.264, 7.658, 15.821], [4.112, 9.058, 18.704], [1.539, 7.672, 23.026], [5.801, 3.987, 18.979], [3.399, 5.91, 20.482], [4.354, 7.714, 20.819], [2.913, 0.678, 24.506], [0.608, 4.252, 19.323], [0.106, 7.668, 24.56], [5.652, 7.889, 19.216], [5.349, 7.674, 24.564], [9.541, 0.385, 20.036], [4.352, 0.562, 20.665], [8.167, 0.674, 24.524], [8.298, 5.954, 20.048], [4.204, 2.423, 24.135], [7.511, 7.197, 18.455], [2.952, 5.92, 22.543], [9.944, 2.606, 18.904], [1.54, 4.171, 23.028], [2.958, 9.434, 22.545], [4.97, 5.969, 19.012], [5.684, 9.426, 22.753], [8.427, 2.561, 20.395], [4.561, 2.111, 18.759], [2.91, 4.174, 24.501], [9.461, 2.419, 24.145], [0.424, 5.92, 22.745], [9.536, 7.829, 20.22], [8.164, 7.674, 24.518], [6.795, 4.174, 23.044], [0.106, 4.17, 24.563], [7.213, 0.746, 21.022], [2.957, 2.421, 22.544], [0.995, 7.878, 17.123], [2.91, 7.675, 24.496], [9.919, 6.081, 15.766], [8.202, 9.367, 20.471], [4.85, 5.107, 14.411], [9.458, 5.919, 24.144], [2.178, 2.934, 18.731], [8.163, 4.172, 24.518], [8.213, 9.431, 22.562], [8.087, 6.138, 16.73], [0.11, 0.67, 24.565], [2.4, 6.493, 15.009], [6.799, 0.674, 23.047], [7.016, 7.639, 20.89], [5.683, 2.423, 22.754], [6.794, 7.674, 23.045], [1.311, 9.408, 19.185], [0.565, 3.26, 14.202], [0.48, 0.24, 14.524], [5.869, 0.803, 19.591], [7.056, 4.22, 20.791], [6.468, 1.652, 15.65], [6.955, 0.092, 14.79], [7.383, 4.92, 15.222], [1.753, 1.574, 16.375], [2.669, 4.158, 16.095], [9.137, 8.959, 13.945], [0.944, 5.581, 12.354], [10.002, 0.264, 17.203], [2.018, 5.847, 18.972], [10.491, 1.534, 15.802], [0.55, 0.73, 18.915], [9.56, 4.342, 20.646], [3.917, 5.548, 16.039], [4.364, 4.058, 20.538], [7.368, 8.77, 14.423], [6.728, 9.715, 19.09], [10.317, 4.043, 12.749], [0.74, 7.375, 15.357], [4.976, 3.997, 17.046]]}, "structure_after_r2SCAN": {"cell_angstrom": [10.5, 10.5, 30.0], "elements": "O O O Si O Si O Si O O O Si Si O Si O Si O O Si O O O Si Si O O O Si Si O Si O Si O Si O Si O Si O O Si O Si O O O O Si O O O O O O O O O O Si O Si O Si O O O O O Si O Hf Hf O Hf O O O O O O Hf O Hf Hf O Hf O Hf O O O O O Hf Hf Hf O O Hf O Hf O O O O Hf Hf O O O Hf O O O Hf O O Hf O O O Hf O O O O O O Hf O Hf O O O Hf O O Hf O O Hf O O O Ga O Te O O O O O O O O Te Te O Te O Ga O Te Te O", "tags": "11101001101000111110100100000011100101010110010010110101001111001000111022211212212212111122111211121212112121212212112221222121211121221212122111111111111111111111111", "positions_angstrom": [[2.385, 5.861, 10.065], [3.992, 2.086, 12.0], [4.364, 0.45, 9.959], [3.048, 6.274, 8.665], [6.003, 6.102, 10.206], [3.704, 4.766, 6.2], [3.866, 1.414, 7.71], [4.416, 0.585, 11.575], [0.945, 9.086, 12.463], [5.513, 8.206, 5.585], [6.945, 4.829, 12.386], [8.765, 9.824, 6.518], [5.03, 0.634, 8.527], [2.208, 0.648, 5.761], [2.34, 8.992, 11.68], [5.896, 0.117, 11.968], [5.659, 7.344, 9.236], [8.063, 9.517, 11.148], [8.534, 1.489, 10.048], [8.962, 6.721, 6.709], [6.66, 2.804, 13.949], [8.94, 5.704, 7.988], [10.147, 10.12, 5.673], [2.518, 5.951, 11.669], [7.987, 1.631, 8.504], [7.657, 6.452, 5.738], [0.04, 3.918, 9.146], [5.44, 9.821, 7.635], [5.764, 9.775, 6.028], [8.961, 4.293, 8.785], [3.388, 10.056, 12.273], [6.572, 9.173, 11.596], [1.112, 1.417, 9.383], [3.611, 1.467, 6.11], [2.461, 5.691, 5.597], [6.709, 4.471, 13.959], [8.666, 0.412, 7.707], [9.089, 0.18, 10.839], [1.766, 6.825, 7.843], [1.046, 10.289, 9.3], [6.324, 6.992, 7.782], [8.005, 4.393, 10.089], [3.893, 3.445, 11.121], [6.371, 1.542, 8.577], [6.106, 6.777, 6.177], [9.722, 0.59, 12.284], [8.414, 3.063, 7.855], [5.112, 5.533, 5.774], [2.119, 9.402, 10.128], [1.471, 6.856, 6.234], [5.967, 8.613, 10.181], [10.133, 9.89, 9.918], [4.819, 0.511, 5.433], [3.537, 4.746, 12.048], [8.879, 8.308, 7.114], [5.394, 3.658, 10.519], [3.632, 4.993, 7.82], [3.628, 3.132, 5.787], [2.92, 7.493, 11.946], [0.642, 2.974, 11.507], [10.341, 9.948, 13.279], [6.575, 8.222, 12.877], [1.202, 9.896, 6.18], [1.726, 8.403, 5.7], [6.583, 4.735, 10.814], [1.096, 9.805, 7.784], [4.09, 7.516, 8.863], [7.354, 10.024, 5.701], [7.81, 2.273, 18.714], [2.712, 3.284, 9.999], [1.114, 2.936, 9.94], [10.402, 6.494, 5.967], [5.087, 9.458, 23.851], [10.344, 9.453, 23.864], [6.234, 0.705, 24.285], [3.958, 9.405, 20.11], [5.035, 1.318, 15.625], [1.308, 2.453, 22.467], [2.712, 7.585, 20.572], [6.56, 5.957, 22.466], [6.23, 4.208, 24.281], [10.775, 5.842, 18.456], [5.083, 5.954, 23.851], [9.09, 2.453, 22.28], [4.079, 2.37, 20.187], [2.425, 0.705, 22.749], [2.675, 4.18, 20.678], [3.957, 2.587, 16.823], [8.294, 4.81, 17.946], [1.535, 7.444, 18.856], [1.311, 9.454, 22.468], [9.085, 5.956, 22.28], [2.661, 0.811, 20.57], [7.404, 7.584, 15.738], [4.947, 9.108, 18.411], [2.42, 7.704, 22.745], [6.568, 3.991, 18.647], [4.243, 5.935, 20.195], [5.218, 7.757, 20.517], [3.794, 0.71, 24.224], [1.408, 4.248, 19.1], [0.987, 7.699, 24.279], [6.488, 7.917, 18.901], [6.23, 7.705, 24.282], [10.404, 0.418, 19.878], [5.214, 0.589, 20.389], [9.048, 0.705, 24.242], [9.126, 5.963, 19.789], [5.085, 2.454, 23.853], [8.383, 7.23, 18.2], [3.833, 5.951, 22.262], [10.738, 2.622, 18.615], [2.421, 4.203, 22.746], [3.839, 9.466, 22.264], [5.807, 6.0, 18.716], [6.565, 9.458, 22.472], [9.242, 2.57, 20.112], [5.337, 2.099, 18.407], [3.79, 4.206, 24.22], [10.342, 2.45, 23.863], [1.305, 5.952, 22.463], [10.375, 7.87, 19.955], [9.045, 7.705, 24.237], [7.675, 4.205, 22.762], [0.987, 4.202, 24.281], [8.04, 0.778, 20.727], [3.838, 2.452, 22.263], [1.724, 7.867, 16.875], [3.791, 7.707, 24.214], [10.424, 6.25, 15.51], [9.036, 9.386, 20.201], [5.248, 5.129, 14.316], [10.339, 5.951, 23.862], [2.943, 2.897, 18.542], [9.044, 4.204, 24.236], [9.094, 9.462, 22.281], [8.605, 6.18, 16.437], [0.991, 0.702, 24.284], [2.876, 6.47, 14.743], [7.68, 0.706, 22.766], [7.861, 7.667, 20.599], [6.564, 2.455, 22.473], [7.675, 7.706, 22.763], [2.141, 9.406, 18.941], [0.748, 3.342, 14.2], [0.706, 0.253, 14.413], [6.699, 0.824, 19.277], [7.891, 4.259, 20.467], [6.852, 1.618, 15.444], [7.307, 0.072, 14.576], [7.881, 4.918, 14.95], [2.226, 1.682, 16.118], [3.124, 4.237, 16.007], [9.355, 8.893, 13.942], [1.08, 5.657, 12.41], [10.721, 0.13, 17.128], [2.874, 5.85, 18.675], [10.922, 1.519, 15.786], [1.377, 0.685, 18.709], [10.388, 4.32, 20.428], [4.356, 5.633, 15.922], [5.209, 4.067, 20.225], [7.566, 8.705, 14.342], [7.568, 9.74, 18.801], [10.427, 4.152, 12.82], [1.315, 7.47, 15.127], [5.5, 4.063, 16.801]]}, "run_times": ["melt and quench of 2 cells with the learned potential PET-MAD, 64 runs (167 atoms): 2,304 to 5,700 s each on 4 vCPUs (AMD EPYC, Intel Xeon).", "r²SCAN relaxation, 128 runs (167 atoms): 124 to 1,288 s each on 16 vCPUs (AMD EPYC, Intel Xeon).", "HSE06 single point, 3 runs (167 atoms): 437 to 602 s each on 16 vCPUs (AMD EPYC)."]}